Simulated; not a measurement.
{"formula": "YFeRuP2", "space_group": "I-4m2", "property": "plasma frequency and Fermi velocity", "method": {"name": "r²SCAN", "program": "The DFT code and BoltzTraP2 26.3.1", "known_error": "In our tests on 28 metals, its plasma frequencies missed the measured ones by 13% in the median and were mostly too high, most of all in the magnets Fe and FeSn, at 1.7 and 2.6 times the measured."}, "notes": ["BoltzTraP2 interpolated the bands from 264 irreducible k-points. The sums over the Fermi surface are at 300 K, without spin–orbit coupling. The plasma frequency is Drude's, unscreened. All electrons are taken to have one mean free path λ, which isn't calculated. Correlations that make electrons heavier are left out.", "The remaining notes are on the crystal's structure and ground state.", "r²SCAN puts the magnetic metals Cr, Fe and Co too low in energy beside many of their compounds, so one that has been made can seem unstable, most of all where that element is among its competing phases."], "values": {"plasma_frequency_eV": 3.96, "rms_fermi_velocity_1e5_m_per_s": 4.38, "resistivity_times_mean_free_path_1e-16_ohm_m2": 15.8, "lowest_plasma_frequency_eV": 3.32, "highest_plasma_frequency_eV": 4.99, "resistivity_times_mean_free_path_along_best_axis_1e-16_ohm_m2": 10.9, "resistivity_times_mean_free_path_along_worst_axis_1e-16_ohm_m2": 20.5}, "structure": {"cell": {"a": 3.92, "c": 9.57}, "sites": [["Y", "2a", 0, 0, 0], ["Fe", "2c", 0, 0.5, 0.25], ["Ru", "2d", 0, 0.5, 0.75], ["P", "4e", 0, 0, 0.3707]], "relaxed_in": "r²SCAN", "starting_structure": "a calculated one from the Alexandria database"}, "ground_state": {"method": "r²SCAN", "program": "dft", "energy_above_hull_meV_per_atom": 67, "magnetic_order": "none"}, "notes_on_the_results": {"notes": ["The plasma frequency is 3.32 eV in the ab plane and 4.99 along c, with a root mean square of 3.96. On their own k-mesh, these sums have 0.46 states per eV and atom at the Fermi level.", "The resistivity times λ is 20.5 × 10⁻¹⁶ Ω m² in the ab plane and 10.9 along c, with a harmonic mean of 15.8."]}, "run_times": {"this_property": ["r²SCAN single point with band energies, 3 runs (5 atoms, 576 k-points): from 9 s (bands at 100 k-points) to 42 s (bands at 320 k-points) on 4 vCPUs, summing to 65 s.", "BoltzTraP2, band interpolation and Boltzmann transport, 2 runs (5 atoms, 4 bands): 4 s (100 irreducible k-points) and 5 s (264 irreducible k-points) on 4 vCPUs (AMD EPYC).", "Together these used 4.9 vCPU-minutes."]}}